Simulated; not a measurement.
{"material": "amorphous SiO₂/largely crystalline HfO₂ with an oxide layer of 50% Ce and 50% Gd, at 10.9×10¹⁴ cations/cm²", "family": "thinner and thicker dipole layers between amorphous silica and largely crystalline hafnia", "design": {"dopant": "Ce", "codopant": "Gd", "share": 50, "cations": 12}, "added_cations_1e14_per_cm2": {"Ce": 5.44, "Gd": 5.44}, "method": "Learned potentials made this structure. NEP89 quenched the two films, and PET-MAD relaxed them, and then, with every mass set to 25 u, melted the middle of the stack at 5000 K, held it at 3200 K for 4.5 ps, cooled it to 1400 K in 9 ps and then to 100 K, and relaxed it. r²SCAN in VASP at 420 eV (PAW, Γ point, dipole correction) then relaxed it for up to 12 steps, towards 0.12 eV/Å. Atoms tagged 0 stayed where the potentials put them, and those tagged 2 moved as one body. A threshold shift is the vacuum step of a blank, which is the same stack with a layer of HfO₂, less this stack's. The learned potential is poor for open 4f shells, so it melted Y in place of Gd, and only the DFT relaxation tells the two apart. There Gd is trivalent, with its 4f electrons held in the core, so their levels are left out of the gap. Our DFT code has no PAW file of Eu, Gd or Yb with 4f in the core, so VASP calculated these cells. The undoped ones are our DFT code's. The blank's layer has as many cations as this one. What HSE06 adds to the blank is taken from a blank with eight. No cell was tested for whether bonds still join the silica to the hafnia.", "check_against_measurements": "At this dose the method failed its check. With La, Al and Y, mean shifts from the blank were 0.37 V off, where predicting no shift gives 0.29, though the three came out in the measured order. From the stack with no layer, which wasn't the check's zero, they were 0.20 V off. The measured values were interpolated or scaled from other doses, and the other elements and quantities are unchecked at this one. No measured shift was compared for Ce. Measured with Gd alone, in other stacks: about −0.35 V from a cap of unknown dose, though +0.11 V without the gate's silicon overlayer (Caraveo-Frescas et al., Applied Physics Letters, 2012).", "limits": "There is no silicon channel, gate metal or fixed charge, and the layer was put at the interface by hand. The potentials have no explicit long-range electrostatics. PET-MAD's energies favour large dipoles more than r²SCAN's do, so it probably exaggerates differences between layers. The slab's free faces can set its gap. The melt's height is fixed by an assumed volume for each oxide, which the added thickness mostly repeats.", "note": "This is one small glass. Its step scatters from glass to glass by 0.6 to 1.2 V, depending on the layer, so only the mean of many is a prediction. A state's shares are of its weight inside VASP's PAW spheres, and another division would give other shares.", "zero_of_the_shifts": "The blank only adds HfO₂ to HfO₂, which should shift nothing, yet its vacuum step lies 0.41 ± 0.05 V from that of the stack with no layer, for an unknown cause. So the zero of these shifts is unsure by about that much, and those from the blank were mostly more negative than the measured ones.", "threshold_shift_of_all_cells_V": {"mean": -0.702, "standard_error": 0.07, "cells": 125, "mean_from_the_stack_with_no_layer": -0.285}, "r2SCAN": {"vacuum_step_hafnia_less_silica_eV": -1.676, "slab_gap_eV": 1.298, "highest_filled_state_shares": {"Si": 0.0, "O": 0.9, "Hf": 0.05, "Ce": 0.05, "Gd": 0.01}, "lowest_empty_state_shares": {"Si": 0.0, "O": 0.01, "Hf": 0.0, "Ce": 0.99, "Gd": 0.0}, "threshold_shift_V": -0.26, "largest_force_left_eV_per_angstrom": 0.937, "dopants": {"Ce": {"effective_coordination_number": 5.18, "oxygen_bond_angstrom": 2.247, "share_of_its_oxygens_on_Si": 0.16, "share_of_its_oxygens_on_Hf": 0.64}, "Gd": {"effective_coordination_number": 5.65, "oxygen_bond_angstrom": 2.329, "share_of_its_oxygens_on_Si": 0.37, "share_of_its_oxygens_on_Hf": 0.56}}, "Si_O_Si_bridges": 41, "oxygens_on_one_Si": 14, "O_O_bonds": 0}, "structure_from_the_learned_potentials": {"cell_angstrom": [10.5, 10.5, 31.0], "elements": "Si O Si Si Si O O Si O O Si O O O O O Si O Si O O O O Si O Si Si O O O O Si O O O Si Si Si O O O Si Si Si Si O Si O O O O O O Si O O Si O O O O O O O O O Si O O Si O O Hf Hf O O O O Hf O Hf O O O O O O O Hf O O O O Hf Hf O O O Hf Hf O O Hf Hf O O O Hf O O O O O O O Hf Hf O Hf O O O O O O O O Hf O Hf O Hf Hf O O Hf O Hf O Hf O Hf Hf O O O O Ce O O Gd Ce O O O Ce O O Gd O Gd O Ce Gd O Ce O Ce O O O O Gd O O Gd O", "tags": "000101000001100001110101011000110100001110110110101011000011010011101011212221211122111211212222122122212211221122212211112211121211211221221111111111111111111111111111111111111", "positions_angstrom": [[4.517, 4.554, 6.279], [3.075, 4.313, 6.972], [4.161, 9.939, 6.296], [5.909, 6.83, 11.07], [8.043, 7.101, 6.362], [4.392, 0.869, 10.309], [4.951, 3.144, 5.622], [3.866, 0.668, 8.777], [1.1, 3.578, 8.639], [8.564, 9.489, 8.728], [5.426, 1.963, 6.64], [7.969, 10.263, 11.11], [4.111, 2.039, 16.356], [9.339, 2.092, 8.367], [1.422, 2.11, 6.532], [8.844, 5.83, 5.765], [1.598, 0.598, 7.112], [7.359, 9.188, 13.45], [4.946, 1.644, 11.621], [7.085, 7.87, 10.583], [9.036, 8.365, 6.424], [4.567, 8.76, 19.286], [6.899, 2.22, 7.205], [0.136, 7.908, 14.436], [2.257, 0.732, 8.591], [5.535, 4.31, 12.673], [8.269, 8.936, 10.238], [7.51, 6.721, 7.859], [4.508, 1.939, 7.993], [8.569, 0.456, 6.47], [1.383, 8.4, 11.955], [0.045, 7.468, 11.709], [5.689, 4.797, 7.386], [0.541, 9.442, 14.183], [2.621, 10.382, 6.077], [6.006, 6.187, 8.158], [9.541, 4.578, 6.481], [8.461, 1.982, 6.986], [5.645, 3.111, 11.531], [5.625, 6.008, 9.69], [9.653, 8.161, 10.588], [9.264, 9.726, 7.26], [2.776, 3.343, 12.969], [1.567, 9.763, 12.927], [1.624, 3.633, 7.086], [2.144, 0.367, 15.738], [2.257, 9.82, 17.007], [5.227, 0.574, 5.824], [6.335, 5.608, 12.118], [0.638, 4.596, 6.222], [0.494, 5.96, 11.319], [5.017, 7.252, 7.437], [0.809, 9.236, 17.551], [7.456, 0.052, 12.644], [9.304, 4.631, 8.114], [4.519, 5.859, 5.288], [5.155, 7.275, 5.811], [0.322, 10.137, 7.305], [7.064, 4.037, 17.309], [4.632, 7.499, 11.736], [6.736, 7.377, 5.427], [9.759, 7.376, 13.132], [4.384, 8.617, 5.39], [4.37, 9.854, 7.936], [7.816, 5.839, 15.247], [9.855, 3.656, 10.588], [0.227, 4.415, 11.754], [8.979, 3.137, 5.964], [7.762, 9.015, 17.045], [10.008, 3.449, 8.999], [3.674, 1.982, 12.633], [1.666, 3.639, 11.831], [3.702, 2.847, 24.192], [1.956, 7.096, 21.175], [8.945, 1.436, 23.706], [3.704, 1.475, 25.666], [1.954, 3.965, 23.89], [6.96, 9.417, 19.674], [0.203, 2.85, 24.187], [9.599, 6.191, 17.615], [5.451, 1.554, 21.506], [1.965, 1.472, 20.681], [5.45, 1.436, 23.706], [3.699, 6.735, 25.637], [2.581, 0.394, 18.201], [0.25, 7.897, 22.091], [5.775, 4.17, 19.797], [1.957, 9.222, 23.878], [5.504, 8.796, 21.102], [6.996, 2.93, 22.083], [7.202, 4.295, 25.71], [3.102, 9.492, 13.456], [3.698, 4.293, 25.712], [0.205, 8.105, 24.158], [5.45, 5.443, 25.276], [8.95, 3.962, 23.895], [4.369, 4.77, 17.114], [3.708, 9.531, 25.696], [8.955, 0.18, 25.284], [6.014, 5.186, 15.772], [5.45, 3.963, 23.9], [0.204, 4.295, 25.705], [7.205, 8.102, 24.162], [0.55, 5.27, 18.788], [0.201, 6.735, 25.63], [5.448, 6.69, 23.684], [1.896, 3.754, 19.244], [9.051, 6.903, 21.52], [5.459, 9.22, 23.881], [1.954, 6.695, 23.68], [10.428, 0.069, 21.327], [1.98, 6.696, 19.132], [7.199, 1.477, 25.667], [0.206, 9.532, 25.696], [0.204, 1.476, 25.657], [8.496, 10.376, 20.788], [3.706, 8.102, 24.16], [7.199, 6.735, 25.638], [8.833, 3.418, 21.175], [3.692, 7.932, 22.042], [7.933, 5.256, 21.232], [5.687, 6.761, 20.384], [8.946, 6.691, 23.681], [7.209, 9.532, 25.701], [7.403, 8.063, 22.016], [6.884, 1.355, 17.458], [0.155, 3.097, 22.022], [1.954, 5.443, 25.269], [8.372, 1.747, 20.132], [7.199, 2.849, 24.193], [0.353, 5.595, 20.897], [9.446, 8.311, 17.749], [8.952, 5.443, 25.271], [3.86, 2.914, 22.036], [6.73, 0.061, 21.805], [5.457, 0.181, 25.285], [1.958, 1.438, 23.704], [2.004, 3.517, 21.183], [8.954, 9.22, 23.879], [1.957, 0.181, 25.282], [3.077, 5.317, 21.35], [2.14, 10.447, 21.912], [0.838, 0.163, 19.321], [6.143, 6.774, 17.384], [1.342, 6.832, 14.565], [4.125, 10.473, 21.742], [3.853, 4.618, 12.852], [5.863, 9.906, 17.958], [5.924, 3.891, 14.175], [9.605, 7.821, 15.658], [3.997, 6.943, 18.005], [5.294, 5.172, 21.635], [10.043, 4.179, 13.199], [0.288, 1.757, 18.123], [8.378, 1.175, 13.307], [1.834, 2.632, 16.752], [2.065, 3.004, 14.376], [9.878, 2.846, 15.788], [3.49, 7.215, 13.5], [5.137, 6.757, 14.814], [7.126, 8.028, 15.163], [5.858, 0.652, 12.534], [8.712, 2.305, 17.691], [10.269, 1.956, 13.712], [1.128, 0.706, 12.473], [4.218, 0.573, 14.708], [9.416, 10.045, 18.967], [5.16, 2.945, 18.093], [9.25, 4.052, 19.242], [8.899, 7.463, 19.627], [3.328, 8.646, 16.781], [5.201, 1.341, 19.541], [9.909, 5.22, 15.383], [5.534, 9.866, 15.599], [1.098, 4.618, 16.883], [7.421, 5.723, 18.855], [1.876, 9.147, 20.436]]}, "structure_after_r2SCAN": {"cell_angstrom": [10.5, 10.5, 31.0], "elements": "Si O Si Si Si O O Si O O Si O O O O O Si O Si O O O O Si O Si Si O O O O Si O O O Si Si Si O O O Si Si Si Si O Si O O O O O O Si O O Si O O O O O O O O O Si O O Si O O Hf Hf O O O O Hf O Hf O O O O O O O Hf O O O O Hf Hf O O O Hf Hf O O Hf Hf O O O Hf O O O O O O O Hf Hf O Hf O O O O O O O O Hf O Hf O Hf Hf O O Hf O Hf O Hf O Hf Hf O O O O Ce O O Gd Ce O O O Ce O O Gd O Gd O Ce Gd O Ce O Ce O O O O Gd O O Gd O", "tags": "000101000001100001110101011000110100001110110110101011000011010011101011212221211122111211212222122122212211221122212211112211121211211221221111111111111111111111111111111111111", "positions_angstrom": [[4.517, 4.554, 6.279], [3.075, 4.313, 6.972], [4.161, 9.939, 6.296], [6.078, 6.766, 11.089], [8.043, 7.101, 6.362], [4.451, 0.78, 10.281], [4.951, 3.144, 5.622], [3.866, 0.668, 8.777], [1.1, 3.578, 8.639], [8.564, 9.489, 8.728], [5.426, 1.963, 6.64], [8.282, 10.071, 11.2], [4.629, 1.682, 16.143], [9.339, 2.092, 8.367], [1.422, 2.11, 6.532], [8.844, 5.83, 5.765], [1.598, 0.598, 7.112], [7.211, 9.222, 13.546], [5.104, 1.596, 11.505], [7.275, 7.776, 10.608], [9.036, 8.365, 6.424], [5.184, 8.216, 19.057], [6.899, 2.22, 7.205], [0.344, 7.655, 14.246], [2.257, 0.732, 8.591], [5.754, 4.192, 12.516], [8.449, 8.816, 10.2], [7.51, 6.721, 7.859], [4.508, 1.939, 7.993], [8.569, 0.456, 6.47], [1.596, 8.301, 11.787], [0.245, 7.403, 11.525], [5.689, 4.797, 7.386], [0.976, 9.13, 14.148], [2.621, 10.382, 6.077], [6.006, 6.187, 8.158], [9.541, 4.578, 6.481], [8.461, 1.982, 6.986], [5.772, 3.058, 11.305], [5.636, 6.041, 9.698], [9.864, 8.031, 10.355], [9.264, 9.726, 7.26], [3.01, 3.263, 12.871], [1.877, 9.58, 12.824], [1.624, 3.633, 7.086], [2.618, 0.133, 15.524], [2.643, 9.363, 16.578], [5.227, 0.574, 5.824], [6.585, 5.482, 12.012], [0.638, 4.596, 6.222], [0.63, 5.857, 11.238], [5.017, 7.252, 7.437], [1.205, 8.907, 17.255], [7.63, -0.036, 12.632], [9.304, 4.631, 8.114], [4.519, 5.859, 5.288], [5.155, 7.275, 5.811], [0.322, 10.137, 7.305], [7.599, 3.706, 17.079], [4.89, 7.415, 11.903], [6.736, 7.377, 5.427], [9.889, 7.451, 12.92], [4.384, 8.617, 5.39], [4.37, 9.854, 7.936], [8.203, 5.54, 14.981], [9.937, 3.578, 10.605], [0.409, 4.321, 11.704], [8.979, 3.137, 5.964], [8.157, 8.774, 16.918], [10.008, 3.449, 8.999], [3.9, 1.892, 12.592], [1.86, 3.543, 11.758], [4.404, 2.414, 23.968], [2.639, 6.689, 20.928], [9.647, 1.004, 23.482], [4.406, 1.042, 25.442], [2.657, 3.532, 23.666], [7.51, 9.075, 19.518], [0.905, 2.418, 23.963], [10.099, 5.938, 17.574], [6.166, 1.123, 21.33], [2.678, 1.004, 20.395], [6.153, 1.004, 23.482], [4.402, 6.302, 25.413], [3.287, -0.426, 17.893], [0.975, 7.516, 21.901], [6.459, 3.788, 19.618], [2.659, 8.789, 23.654], [6.189, 8.336, 20.919], [7.664, 2.557, 21.878], [7.905, 3.863, 25.486], [3.438, 9.362, 13.277], [4.401, 3.86, 25.488], [0.908, 7.672, 23.934], [6.153, 5.01, 25.052], [9.653, 3.529, 23.671], [4.832, 4.352, 16.946], [4.41, 9.098, 25.472], [9.657, -0.252, 25.06], [6.514, 4.796, 15.594], [6.152, 3.53, 23.676], [0.907, 3.863, 25.481], [7.907, 7.669, 23.938], [1.148, 4.935, 18.61], [0.904, 6.302, 25.406], [6.15, 6.257, 23.46], [2.473, 3.392, 19.034], [9.761, 6.548, 21.334], [6.162, 8.787, 23.657], [2.657, 6.262, 23.456], [11.115, -0.386, 21.007], [2.623, 6.301, 18.893], [7.902, 1.044, 25.443], [0.909, 9.1, 25.472], [0.906, 1.043, 25.433], [9.151, 9.879, 20.548], [4.409, 7.67, 23.936], [7.902, 6.303, 25.414], [9.497, 3.03, 20.99], [4.384, 7.464, 21.82], [8.678, 4.895, 21.01], [6.442, 6.35, 20.273], [9.649, 6.259, 23.457], [7.911, 9.099, 25.477], [8.071, 7.675, 21.832], [7.427, 1.05, 17.291], [0.858, 2.722, 21.772], [2.656, 5.01, 25.045], [9.008, 1.342, 20.0], [7.902, 2.416, 23.969], [0.939, 5.335, 20.64], [9.85, 8.082, 17.587], [9.654, 5.01, 25.047], [4.556, 2.485, 21.819], [7.467, -0.316, 21.64], [6.16, -0.252, 25.061], [2.66, 1.006, 23.48], [2.702, 3.017, 20.935], [9.657, 8.787, 23.655], [2.66, -0.252, 25.058], [3.696, 4.86, 21.09], [2.829, 9.999, 21.679], [1.53, -0.294, 19.055], [6.688, 6.348, 17.183], [1.422, 6.44, 14.277], [4.816, 10.033, 21.526], [4.093, 4.52, 12.755], [6.246, 9.675, 17.916], [6.209, 3.633, 13.952], [9.881, 7.544, 15.518], [4.466, 6.594, 17.484], [5.907, 4.763, 21.449], [10.261, 4.024, 13.154], [1.079, 1.352, 17.921], [8.577, 1.024, 13.355], [2.387, 2.399, 16.502], [2.323, 2.98, 14.297], [10.371, 2.504, 15.762], [3.716, 7.022, 13.68], [5.417, 6.369, 14.902], [7.435, 7.722, 15.104], [6.107, 0.652, 12.355], [9.373, 1.786, 17.656], [10.525, 1.802, 13.613], [1.389, 0.532, 12.452], [4.747, 0.232, 14.521], [9.978, 9.897, 18.653], [5.785, 2.626, 17.903], [9.897, 3.61, 19.037], [9.558, 7.427, 19.558], [3.373, 8.039, 16.056], [5.758, 1.004, 19.382], [10.328, 4.947, 15.327], [5.618, 9.308, 15.745], [1.635, 4.384, 16.704], [8.0, 5.365, 18.688], [2.575, 8.706, 20.223]]}, "run_times": ["melt and quench of 2 cells with the learned potential PET-MAD, 64 runs (177 atoms): 2,506 to 5,642 s each on 4 vCPUs (AMD EPYC, Intel Xeon).", "r²SCAN relaxation in VASP, 128 runs (177 atoms): 2,319 to 20,330 s each on 16 vCPUs (AMD EPYC, Intel Xeon).", "HSE06 single point in VASP, 4 runs (177 atoms): 1,984 to 5,320 s each on 16 vCPUs (AMD EPYC)."]}